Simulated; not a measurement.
{"formula": "BiInS2", "space_group": "C2/m", "property": "relaxed structure and formation energy", "method": {"name": "r²SCAN+rVV10", "program": "dft", "known_error": "On compounds with a large volume per atom in our tests, it missed measured formation enthalpies by 0.06 eV per atom and volumes by 1.7% on average. Its competing phases and elements may have used any of our builds. Put on one zero, their energies agreed within 0.13 meV per atom in nine of ten, but about one magnetic run in fifty ended in another state."}, "notes": ["A learned potential took the relaxation's first steps, and DFT finished it. No distortion of lower symmetry was looked for, except any that an order of spins or orbitals brings, so the crystal may be unstable against one.", "The values with spin–orbit coupling rest on a further run, with no atom moved. All the others leave it out. In our tests on four compounds of Pb, formation energies lay 0.12 eV per atom below measured enthalpies on average without the coupling, and 0.03 below with it.", "The hull is built from a list of measured and predicted phases of these elements, in the same method. Most of those were relaxed by a learned potential and then loosely by DFT, which in a few left the potential's cell as it was.", "Without spin–orbit coupling, which lowers free atoms of Tl, Pb, Bi and Po, the cohesive energy is too high.", "The states at the Fermi level are averaged over about 0.1 eV.", "A label such as In1 counts that element's sites, in the structure's order.", "The formation energy is relative to rhombohedral Bi, fcc In and orthorhombic S₈."], "structure": {"cell": {"a": 16.721, "b": 3.987, "c": 6.389, "beta": 91.21}, "sites": [["Bi", "4i", 0.2466, 0, 0.6823], ["In", "2a", 0, 0, 0], ["In", "2d", 0, 0.5, 0.5], ["S", "4i", 0.0852, 0, 0.6631], ["S", "4i", 0.4156, 0, 0.828]], "relaxed_in": "r²SCAN+rVV10", "before_relaxation": {"source": "a calculated one from the Alexandria database", "space_group": "C2/m", "cell": {"a": 17.032, "b": 3.905, "c": 6.623, "beta": 96.24}, "sites": [["Bi", "4i", 0.2489, 0, 0.6912], ["In", "2a", 0, 0, 0], ["In", "2d", 0, 0.5, 0.5], ["S", "4i", 0.0863, 0, 0.685], ["S", "4i", 0.4164, 0, 0.8071]]}}, "values": {"formation_energy_eV_per_atom": -0.549, "energy_above_hull_meV_per_atom": 32, "cohesive_energy_eV_per_atom": 3.39, "band_gap_eV": 0.0, "states_at_fermi_level_per_eV_per_atom": 0.03, "unenhanced_sommerfeld_coefficient_mJ_per_K2_per_mol_of_atoms": 0.07, "density_g_per_cm3": 6.05, "volume_Å3_per_atom": 26.61, "magnetic_order": "none", "formation_energy_with_spin_orbit_eV_per_atom": -0.529, "band_gap_with_spin_orbit_eV": 0.0, "states_at_fermi_level_with_spin_orbit_per_eV_per_atom": 0.06, "dimensions_of_bonding": 3, "is_polar": false, "nearest_neighbours_Å": {"In–S": 2.55, "Bi–S": 2.7}, "neighbours": {"Bi": "2 S at 2.70 and 2.96 Å and 2 Bi at 3.07 Å [2 more S at 4.13 Å]", "In1": "6 S (2 at 2.61 and 4 at 2.67 Å) [InS₆ octahedron, angles 83 to 97°]", "In2": "6 S (2 at 2.55 and 4 at 2.65 Å) [InS₆ octahedron, angles 82 to 98°]", "S1": "3 In (1 at 2.61 and 2 at 2.65 Å) and 1 Bi at 2.70 Å", "S2": "3 In (1 at 2.55 and 2 at 2.67 Å) and 1 Bi at 2.96 Å"}, "shortest_distances_of_other_pairs_Å": {"In–In": 3.77}, "lowest_mixture_of_other_formulas": [{"formula": "Bi3In4S10", "space_group": "P1", "share_of_atoms": 0.531, "formation_energy_eV_per_atom": -0.64, "structure_is_from": "the Materials Project"}, {"formula": "In2S3", "space_group": "I4_1/amd", "share_of_atoms": 0.312, "formation_energy_eV_per_atom": -0.772, "structure_is_from": "the Materials Project"}, {"formula": "Bi", "share_of_atoms": 0.156}], "energy_above_that_mixture_meV_per_atom": 32}, "notes_on_the_results": {"notes": ["Through its 6 S, each In shares edges with 6 In. That count leaves out Bi.", "Another structure of this formula, one from Alexandria in space group P2_1/m, lies 2 meV per atom below the crystal, which counts as a tie, and has nearly the same volume.", "No moments survive from a start with parallel spins.", "It has no gap, as the valence and conduction bands overlap, by at least 0.26 eV.", "With spin–orbit coupling it has no gap, as the valence and conduction bands overlap by at least 0.49 eV. Without it there is none, as they overlap by at least 0.26 eV. The two overlaps come from different k-points, so a change in them needn't all be the coupling's."]}, "run_times": {"relaxation_and_ground_state": ["The learned potential PET-MAD, first guess at the structure, which DFT may not use (8 atoms): 10 s on 4 vCPUs (AMD EPYC).", "r²SCAN+rVV10 single point, 2 runs (8 atoms): 9 s (48 k-points, spin-polarised) and 9 s (162 k-points, light settings) on 4 vCPUs (AMD EPYC).", "r²SCAN+rVV10 single point, 2 runs (8 atoms): 9 s (162 k-points, spin-polarised, light settings) and 10 s (450 k-points) on 16 vCPUs (AMD EPYC).", "r²SCAN+rVV10 relaxation (8 atoms, 200 k-points, 8 steps): 12 s on 16 vCPUs (AMD EPYC).", "r²SCAN+rVV10 single point with band energies, 2 runs (8 atoms, 240 k-points): 9 s (bands at 264 k-points) and 12 s (bands at 20 k-points) on 16 vCPUs (AMD EPYC).", "r²SCAN+rVV10 single point with density of states (8 atoms, 135 k-points, 1,080-point k-mesh for the density of states): 13 s on 16 vCPUs (AMD EPYC).", "r²SCAN+rVV10+SOC single point with density of states (8 atoms, 135 k-points, 1,080-point k-mesh for the density of states): 24 s on 16 vCPUs (AMD EPYC).", "r²SCAN+rVV10+SOC single point with band energies (8 atoms, 135 k-points, bands at 12 k-points): 12 s on 16 vCPUs (AMD EPYC).", "Together these used 29 vCPU-minutes."]}}